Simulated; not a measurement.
{"formula": "BaMgCu", "space_group": "I4/mmm", "property": "relaxed structure and formation energy", "method": {"name": "r²SCAN", "program": "dft", "known_error": "On layered and molecular crystals in our tests, it missed measured formation enthalpies by 0.09 eV per atom on average, and without dispersion forces made volumes 4% too large. Its competing phases and elements may have used any of our builds. Put on one zero, their energies agreed within 0.13 meV per atom in nine of ten, but about one magnetic run in fifty ended in another state."}, "notes": ["A learned potential took the relaxation's first steps, and DFT finished it. No distortion of lower symmetry was looked for, except any that an order of spins or orbitals brings, so the crystal may be unstable against one.", "The hull is built from a list of measured and predicted phases of these elements, in the same method. Most of those were relaxed by a learned potential and then loosely by DFT, which in a few left the potential's cell as it was.", "In our tests the cohesive energies of 22 transition metals missed by 0.4 eV per atom on average, and a compound carries its elements' errors in proportion.", "The states at the Fermi level are averaged over about 0.1 eV.", "The formation energy is relative to bcc Ba, hcp Mg and fcc Cu.", "Our list of phases has no other structure of this formula, so none was compared."], "structure": {"cell": {"a": 4.389, "c": 19.508}, "sites": [["Ba", "4e", 0, 0, 0.1563], ["Mg", "4c", 0, 0.5, 0], ["Cu", "4e", 0, 0, 0.4191]], "relaxed_in": "r²SCAN", "before_relaxation": {"source": "a calculated one from the Alexandria database", "space_group": "I4/mmm", "cell": {"a": 4.52, "c": 18.024}, "sites": [["Ba", "4e", 0, 0, 0.1616], ["Mg", "4c", 0, 0.5, 0], ["Cu", "4e", 0, 0, 0.4142]]}}, "values": {"formation_energy_eV_per_atom": -0.003, "energy_above_hull_meV_per_atom": 84, "cohesive_energy_eV_per_atom": 2.55, "band_gap_eV": 0.0, "states_at_fermi_level_per_eV_per_atom": 0.81, "unenhanced_sommerfeld_coefficient_mJ_per_K2_per_mol_of_atoms": 1.9, "density_g_per_cm3": 3.98, "volume_Å3_per_atom": 31.32, "magnetic_order": "none", "dimensions_of_bonding": 2, "is_polar": false, "nearest_neighbours_Å": {"Mg–Cu": 2.7, "Ba–Cu": 3.43}, "neighbours": {"Ba": "4 Cu at 3.43 Å, 4 Mg at 3.76 Å and 4 Ba at 4.39 Å", "Mg": "4 Cu at 2.70 Å, 4 Mg at 3.10 Å and 4 Ba at 3.76 Å", "Cu": "4 Mg at 2.70 Å, 1 Cu at 3.16 Å and 4 Ba at 3.43 Å"}, "lowest_mixture_of_other_formulas": [{"formula": "MgCu2", "space_group": "Fd-3m", "share_of_atoms": 0.5, "formation_energy_eV_per_atom": -0.126, "structure_is_from": "the Materials Project"}, {"formula": "BaMg2", "space_group": "P6_3/mmc", "share_of_atoms": 0.25, "formation_energy_eV_per_atom": -0.097, "structure_is_from": "the Materials Project"}, {"formula": "Ba", "share_of_atoms": 0.25}], "energy_above_that_mixture_meV_per_atom": 84}, "notes_on_the_results": {"notes": ["The strongest bonds, judged by their lengths, form layers, and the shortest contact between those is Ba–Ba at 4.80 Å.", "No lower state came from starting with parallel or opposed spins."]}, "run_times": {"relaxation_and_ground_state": ["The learned potential PET-MAD, first guess at the structure, which DFT may not use (6 atoms): 13 s on 4 vCPUs (AMD EPYC).", "r²SCAN single point, 10 runs: from 7 s (6 atoms, 200 k-points, light settings) to 51 s (12 atoms, 100 k-points, spin-polarised, light settings) on 4 vCPUs (AMD EPYC), summing to 3.5 min.", "r²SCAN single point (12 atoms, 100 k-points, spin-polarised, light settings): 18 s on 16 vCPUs (AMD EPYC).", "r²SCAN relaxation, 2 runs (6 atoms, 243 k-points): 13 s (2 steps) and 18 s (8 steps) on 4 vCPUs (AMD EPYC).", "r²SCAN relaxation (6 atoms, 512 k-points, 6 steps): 13 s on 16 vCPUs (AMD EPYC).", "r²SCAN single point with band energies (6 atoms, 243 k-points, bands at 127 k-points): 17 s on 4 vCPUs (AMD EPYC).", "Together these used 27 vCPU-minutes."]}}